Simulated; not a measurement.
{"formula": "H3PO4", "space_group": "P2_1/c", "property": "cell", "units": {"volume": "Å³ per atom", "a": "Å", "b": "Å", "c": "Å", "β": "degrees"}, "notes": ["A calculated cell leaves out zero-point and thermal expansion, unless its method names them.", "The starting structure is a calculated one from the Materials Project, with 32 atoms in the primitive cell.", "A method without structure_from relaxed the crystal itself. Its time sums all of its runs on this crystal, with any search of magnetic orders. A method with structure_from starts from that ground state, whose runs its time leaves out, and so does one with relaxed_again_from, which then relaxes the crystal by its own method. Runs on elements and free atoms, which many crystals share, are mostly left out too. Machines differ, so like runs' times can differ severalfold. K-points are counted before symmetry."], "notes_on_several_methods": [{"methods": ["MACE-MPA-0 (a learned potential that was trained on PBE), at its own relaxed structure and not DFT's", "PET-MAD (a learned potential that was trained on r²SCAN), at its own relaxed structure and not DFT's", "PET-OMat (a learned potential that was trained on PBE), at its own relaxed structure and not DFT's", "PET-OMATPES (a learned potential that was trained on r²SCAN), at its own relaxed structure and not DFT's"], "note": "If its parts are held together only weakly, the volume can be far off, since the energy then changes little with the gaps between them and no potential has dispersion."}], "caution": "Some of these results are doubtful; see the notes after them.", "calculated": {"learned potentials": [{"method": "MACE-MPA-0 (a learned potential that was trained on PBE), at its own relaxed structure and not DFT's", "program": "UPET 0.3.1; MACE 0.3.16; ASE 3.30", "calculation": "a look by learned potentials", "caution": "Some of these results are doubtful; see the notes after them.", "values": {"volume": 11.35}, "vCPU_hours": 1.0, "longest_run": "The learned potentials MACE-MPA-0, PET-MAD, PET-OMat and PET-OMATPES, relaxation in each (76 atoms): 3.1 min on 4 vCPUs (Intel Xeon)", "time_is_shared_with": ["PET-MAD", "PET-OMATPES", "PET-OMat"]}, {"method": "PET-MAD (a learned potential that was trained on r²SCAN), at its own relaxed structure and not DFT's", "program": "UPET 0.3.1; MACE 0.3.16; ASE 3.30", "calculation": "a look by learned potentials", "caution": "Some of these results are doubtful; see the notes after them.", "values": {"volume": 10.03}, "vCPU_hours": 1.0, "longest_run": "The learned potentials MACE-MPA-0, PET-MAD, PET-OMat and PET-OMATPES, relaxation in each (76 atoms): 3.1 min on 4 vCPUs (Intel Xeon)", "time_is_shared_with": ["PET-OMATPES", "PET-OMat", "MACE-MPA-0"]}, {"method": "PET-OMat (a learned potential that was trained on PBE), at its own relaxed structure and not DFT's", "program": "UPET 0.3.1; MACE 0.3.16; ASE 3.30", "calculation": "a look by learned potentials", "caution": "Some of these results are doubtful; see the notes after them.", "values": {"volume": 10.9}, "vCPU_hours": 1.0, "longest_run": "The learned potentials MACE-MPA-0, PET-MAD, PET-OMat and PET-OMATPES, relaxation in each (76 atoms): 3.1 min on 4 vCPUs (Intel Xeon)", "time_is_shared_with": ["PET-MAD", "PET-OMATPES", "MACE-MPA-0"]}, {"method": "PET-OMATPES (a learned potential that was trained on r²SCAN), at its own relaxed structure and not DFT's", "program": "UPET 0.3.1; MACE 0.3.16; ASE 3.30", "calculation": "a look by learned potentials", "caution": "Some of these results are doubtful; see the notes after them.", "values": {"volume": 9.64}, "vCPU_hours": 1.0, "longest_run": "The learned potentials MACE-MPA-0, PET-MAD, PET-OMat and PET-OMATPES, relaxation in each (76 atoms): 3.1 min on 4 vCPUs (Intel Xeon)", "time_is_shared_with": ["PET-MAD", "PET-OMat", "MACE-MPA-0"]}], "the local density approximation": [{"method": "LDA", "program": "our DFT code", "values": {"volume": 9.12, "a": 5.754, "b": 4.612, "c": 11.063, "β": 96.14}, "vCPU_hours": 0.18, "longest_run": "Our DFT code, LDA single point (32 atoms, 32 k-points, spin-polarised): 32 s on 4 vCPUs (Intel Xeon)"}], "GGAs": [{"method": "BLYP", "program": "our DFT code", "caution": "Some of these results are doubtful; see the notes after them.", "values": {"volume": 18.67, "a": 6.125, "b": 4.894, "c": 19.937, "β": 89}, "vCPU_hours": 0.34, "longest_run": "Our DFT code, BLYP single point with band energies (32 atoms, 16 k-points, bands at 10 k-points): 40 s on 4 vCPUs (Intel Xeon)"}, {"method": "PBE", "program": "VASP 6.6.1", "values": {"volume": 11.49, "a": 6.007, "b": 4.836, "c": 12.752, "β": 96.86}}, {"method": "PBE", "program": "our DFT code", "values": {"volume": 11.47, "a": 6.002, "b": 4.835, "c": 12.738, "β": 96.72}, "vCPU_hours": 0.17, "longest_run": "Our DFT code, PBE single point with band energies (32 atoms, 32 k-points, bands at 5 k-points): 20 s on 4 vCPUs (Intel Xeon)"}, {"method": "PBEsol", "program": "our DFT code", "values": {"volume": 10.49, "a": 5.931, "b": 4.719, "c": 12.097, "β": 97.67}, "vCPU_hours": 0.2, "longest_run": "Our DFT code, PBEsol single point (32 atoms, 32 k-points, spin-polarised): 34 s on 4 vCPUs (Intel Xeon)"}, {"method": "PBEsol", "program": "VASP 6.6.1", "values": {"volume": 10.5, "a": 5.935, "b": 4.717, "c": 12.114, "β": 97.9}}, {"method": "revPBE", "program": "our DFT code", "caution": "Some of these results are doubtful; see the notes after them.", "values": {"volume": 13.61, "a": 6.115, "b": 4.959, "c": 14.419, "β": 95.09}, "vCPU_hours": 0.24, "longest_run": "Our DFT code, revPBE single point (32 atoms, 32 k-points, spin-polarised): 34 s on 4 vCPUs (Intel Xeon)"}, {"method": "RPBE", "program": "our DFT code", "caution": "Some of these results are doubtful; see the notes after them.", "values": {"volume": 13.0, "a": 6.112, "b": 5.004, "c": 13.676, "β": 95.71}, "vCPU_hours": 0.37, "longest_run": "Our DFT code, RPBE relaxation (32 atoms, 32 k-points, 14 steps): 53 s on 16 vCPUs (Intel Xeon)"}], "GGAs with dispersion forces": [{"method": "BEEF-vdW", "program": "VASP 6.6.1", "values": {"volume": 10.98, "a": 5.896, "b": 4.967, "c": 12.041, "β": 95}}, {"method": "optB86b-vdW", "program": "VASP 6.6.1", "values": {"volume": 9.81, "a": 5.743, "b": 4.784, "c": 11.479, "β": 95.15}}, {"method": "optB88-vdW", "program": "VASP 6.6.1", "values": {"volume": 9.8, "a": 5.734, "b": 4.793, "c": 11.456, "β": 94.82}}, {"method": "PBE+D3", "program": "our DFT code", "values": {"volume": 10.1, "a": 5.826, "b": 4.78, "c": 11.673, "β": 95.85}, "vCPU_hours": 0.18, "longest_run": "Our DFT code, PBE+D3 single point (32 atoms, 32 k-points, spin-polarised): 34 s on 4 vCPUs (Intel Xeon)"}, {"method": "rev-vdW-DF2", "program": "VASP 6.6.1", "values": {"volume": 9.93, "a": 5.782, "b": 4.785, "c": 11.536, "β": 95.39}}, {"method": "revPBE+D3", "program": "our DFT code", "values": {"volume": 10.09, "a": 5.785, "b": 4.807, "c": 11.672, "β": 95.71}, "vCPU_hours": 0.18, "longest_run": "Our DFT code, revPBE+D3 single point (32 atoms, 32 k-points, spin-polarised): 35 s on 4 vCPUs (Intel Xeon)"}, {"method": "rVV10", "program": "VASP 6.6.1", "values": {"volume": 9.82, "a": 5.752, "b": 4.791, "c": 11.444, "β": 94.65}}, {"method": "vdW-DF-cx", "program": "VASP 6.6.1", "values": {"volume": 10.2, "a": 5.82, "b": 4.79, "c": 11.775, "β": 96.1}}, {"method": "vdW-DF2", "program": "VASP 6.6.1", "values": {"volume": 10.51, "a": 5.855, "b": 4.903, "c": 11.751, "β": 94.58}}, {"method": "vdW-DF3-opt2", "program": "VASP 6.6.1", "values": {"volume": 9.74, "a": 5.753, "b": 4.764, "c": 11.421, "β": 95.19}}], "meta-GGAs": [{"method": "LAK", "program": "VASP 6.6.1", "values": {"volume": 9.58, "a": 5.64, "b": 4.781, "c": 11.397, "β": 94.08}}, {"method": "MS2", "program": "VASP 6.6.1", "values": {"volume": 10.64, "a": 5.892, "b": 4.825, "c": 12.057, "β": 96.77}}, {"method": "revTPSS", "program": "VASP 6.6.1", "caution": "Some of these results are doubtful; see the notes after them.", "values": {"volume": 12.14, "a": 6.051, "b": 4.847, "c": 13.342, "β": 97.07}}, {"method": "r²SCAN", "program": "our DFT code", "values": {"volume": 10.0, "a": 5.761, "b": 4.787, "c": 11.66, "β": 95.75}, "vCPU_hours": 0.19, "longest_run": "Our DFT code, r²SCAN single point with band energies (32 atoms, 32 k-points, bands at 5 k-points): 17 s on 4 vCPUs (Intel Xeon)"}, {"method": "r²SCAN", "program": "VASP 6.6.1", "values": {"volume": 9.98, "a": 5.761, "b": 4.781, "c": 11.662, "β": 95.84}}, {"method": "r²SCAN", "program": "ABINIT 10.8.3", "values": {"volume": 9.98, "a": 5.767, "b": 4.781, "c": 11.638, "β": 95.78}}, {"method": "r²SCAN+D3", "program": "our DFT code", "values": {"volume": 9.56, "a": 5.661, "b": 4.758, "c": 11.397, "β": 94.84}, "vCPU_hours": 0.22, "longest_run": "Our DFT code, r²SCAN+D3 single point with band energies (32 atoms, 32 k-points, bands at 5 k-points): 18 s on 4 vCPUs (Intel Xeon)"}, {"method": "r²SCAN+D4", "program": "our DFT code", "values": {"volume": 9.61, "a": 5.673, "b": 4.761, "c": 11.424, "β": 94.95}, "vCPU_hours": 0.18, "longest_run": "Our DFT code, r²SCAN+D4 single point with band energies (32 atoms, 32 k-points, bands at 5 k-points): 18 s on 4 vCPUs (Intel Xeon)"}, {"method": "r²SCAN+rVV10", "program": "our DFT code", "values": {"volume": 9.44, "a": 5.626, "b": 4.752, "c": 11.34, "β": 94.64}, "vCPU_hours": 0.24, "longest_run": "Our DFT code, r²SCAN+rVV10 relaxation (32 atoms, 128 k-points, 2 steps): 21 s on 16 vCPUs (AMD EPYC)"}, {"method": "SCAN", "program": "VASP 6.6.1", "values": {"volume": 9.85, "a": 5.752, "b": 4.761, "c": 11.565, "β": 95.59}}], "hybrid functionals": [{"method": "B3LYP", "program": "our DFT code", "values": {"volume": 11.63, "a": 6.004, "b": 4.855, "c": 12.862, "β": 96.77}, "vCPU_hours": 1.4, "longest_run": "Our DFT code, B3LYP relaxation (32 atoms, 12 k-points, 13 steps): 3.8 min on 16 vCPUs (Intel Xeon)"}, {"method": "HSE06", "program": "our DFT code", "values": {"volume": 11.04, "a": 5.927, "b": 4.814, "c": 12.47, "β": 96.79}, "vCPU_hours": 0.57, "longest_run": "Our DFT code, HSE06 relaxation (32 atoms, 12 k-points, 11 steps): 39 s on 16 vCPUs (AMD EPYC)"}, {"method": "HSE06", "program": "VASP 6.6.1", "values": {"volume": 10.88, "a": 5.904, "b": 4.804, "c": 12.356, "β": 96.69}}, {"method": "HSE06+D3", "program": "our DFT code", "values": {"volume": 9.85, "a": 5.751, "b": 4.761, "c": 11.566, "β": 95.42}, "vCPU_hours": 0.48, "longest_run": "Our DFT code, HSE06+D3 relaxation (32 atoms, 12 k-points, 9 steps): 28 s on 16 vCPUs (AMD EPYC)"}, {"method": "HSEsol", "program": "our DFT code", "values": {"volume": 10.29, "a": 5.864, "b": 4.724, "c": 11.981, "β": 97.2}, "vCPU_hours": 1.5, "longest_run": "Our DFT code, HSEsol relaxation (32 atoms, 12 k-points, 13 steps): 4.1 min on 16 vCPUs (AMD EPYC)"}, {"method": "PBE0", "program": "our DFT code", "values": {"volume": 11.05, "a": 5.928, "b": 4.811, "c": 12.483, "β": 96.73}, "vCPU_hours": 0.73, "longest_run": "Our DFT code, PBE0 relaxation (32 atoms, 12 k-points, 11 steps): 69 s on 16 vCPUs (AMD EPYC)"}, {"method": "r²SCAN0", "program": "our DFT code", "values": {"volume": 9.97, "a": 5.75, "b": 4.775, "c": 11.683, "β": 95.89}, "vCPU_hours": 0.49, "longest_run": "Our DFT code, r²SCAN0 relaxation (32 atoms, 12 k-points, 9 steps): 37 s on 16 vCPUs (AMD EPYC)"}, {"method": "r²SCANh", "program": "our DFT code", "values": {"volume": 9.99, "a": 5.756, "b": 4.783, "c": 11.672, "β": 95.84}, "vCPU_hours": 0.45, "longest_run": "Our DFT code, r²SCAN single point with band energies (32 atoms, 32 k-points, bands at 5 k-points): 28 s on 4 vCPUs (Intel Xeon)"}]}, "without_a_value": [{"methods": ["AM05 in VASP"], "why": "It gave no result. The electrons did not reach self-consistency."}, {"methods": ["r²SCAN-L in VASP"], "why": "Our set-up doesn't run it."}, {"methods": ["OFR2 in VASP"], "why": "Our set-up doesn't run it."}], "notes_on_the_results": {"notes_on_several_methods": [{"methods": ["MACE-MPA-0 (a learned potential that was trained on PBE), at its own relaxed structure and not DFT's", "PET-MAD (a learned potential that was trained on r²SCAN), at its own relaxed structure and not DFT's", "PET-OMat (a learned potential that was trained on PBE), at its own relaxed structure and not DFT's", "PET-OMATPES (a learned potential that was trained on r²SCAN), at its own relaxed structure and not DFT's"], "note": "The two that learned r²SCAN differ by 4% in volume, so the structure above is doubtful, and the other's may be the nearer to r²SCAN's own."}, {"methods": ["BLYP", "revPBE", "RPBE", "revTPSS"], "note": "Its relaxation moved far from the starting structure, so its bonding may differ from the real crystal's."}, {"methods": ["BLYP", "revPBE", "RPBE", "revTPSS"], "note": "Its layers, chains or molecules are all but unbound in this functional, so its volume probably depends on where the relaxation stopped."}]}}